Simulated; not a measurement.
{"formula": "CdGaIBr4", "space_group": "C2/m", "property": "orbital make-up of the electronic states", "method": {"name": "r²SCAN+rVV10, with Löwdin's projections of the states", "program": "our DFT code", "known_error": "In our tests on 61 crystals, our DFT code and VASP agreed within 0.05 eV on a centre and 1 point on a share nine times in ten, but another choice of orbitals often changes a share by 10 to 60% of itself, and typically moves a centre by 0.1 eV, or by 0.3 for an early metal's d and 0.7 for a metal's p."}, "notes": ["Our DFT code projects the states on free atoms' orbitals, made orthogonal by Löwdin's method, and our own script averages over energy, so counts and shares are approximate.", "A shell's centre is the mean energy of the middle 80% of its filled states, over all its element's atoms, and its marks are the means around their 10% and 90% points. Its count includes its share of the bonds, so a formally empty shell has one too.", "In our tests against measurement (in arXiv:1505.05245 and arXiv:2007.11150), r²SCAN put the d states of Zn and Cd 1.6 to 3.2 eV too high.", "Energies are from the valence-band top, and states are counted down to −17 eV. A shell may have gaps between its marks, so its centre is a mean and needn't be a level. Weight in a distant band can pull a mark far out, and the centre too.", "The shares of the highest filled and the lowest empty state are means over any states that are degenerate with them. Those within 0.3 eV can differ, since a flatter band nearby can outweigh that state.", "These states are calculated without spin–orbit coupling, which would split Br 4p and I 5p.", "The remaining notes are on the crystal's structure and ground state.", "The gap of a halide in r²SCAN+rVV10 is typically 25 to 35% too narrow, by our tests."], "caution": "Some of these results are doubtful; see the notes after them.", "values": {"filled_shells": {"Cd 4d": {"electrons_per_atom": 10.0, "centre_eV": -8.02, "lower_mark_eV": -8.2, "upper_mark_eV": -7.9}, "Ga 4s": {"electrons_per_atom": 1.0, "centre_eV": -7.59, "lower_mark_eV": -15.0, "upper_mark_eV": -5.5}, "Ga 4p": {"electrons_per_atom": 1.6, "centre_eV": null, "lower_mark_eV": null, "upper_mark_eV": -2.2}, "I 5p": {"electrons_per_atom": 5.5, "centre_eV": -1.43, "lower_mark_eV": -3.3, "upper_mark_eV": -0.3}, "Br 4p": {"electrons_per_atom": 5.4, "centre_eV": -1.98, "lower_mark_eV": -4.2, "upper_mark_eV": -0.7}}, "shares_within_0.3_eV_of_the_valence_band_top_percent": {"I 5p": 60, "Br 4p": 39, "the rest": 1}, "shares_within_0.3_eV_of_the_conduction_band_bottom_percent": {"Ga 4s": 21, "Br 4p": 21, "I 5p": 9, "Ga 4p": 4, "the rest": 45}, "shares_of_the_highest_filled_state_percent": {"I 5p": 59, "Br 4p": 40}, "shares_of_the_lowest_empty_state_percent": {"Ga 4s": 22, "Br 4p": 19, "I 5p": 9, "Ga 4p": 4, "the rest": 46}}, "structure": {"cell": {"a": 15.269, "b": 7.74, "c": 9.584, "beta": 98.58}, "sites": [["Cd", "4i", 0.1024, 0, 0.0974], ["Ga", "4i", 0.3689, 0, 0.7254], ["I", "4i", 0.0579, 0, 0.801], ["Br", "4i", 0.3251, 0, 0.4883], ["Br", "4i", 0.4836, 0, 0.1915], ["Br", "8j", 0.2083, 0.2662, 0.1737]], "relaxed_in": "r²SCAN+rVV10", "starting_structure": "a calculated one from the Alexandria database"}, "ground_state": {"method": "r²SCAN+rVV10", "program": "our DFT code", "energy_above_hull_meV_per_atom": 84, "magnetic_order": "none"}, "notes_on_the_results": {"notes": ["Part of Ga 4p lies far down, among the s bands, which pull its lower mark down to −14.9 eV, and can pull its centre too, which comes out at −6.51 eV, so neither is given as a value.", "The rest of the states lies in shells that aren't named, such as most elements' outer s, or in no orbital, as between the atoms. At the conduction-band bottom it is so large that the named shells are a poor description. Most metals' empty p shells aren't projected on, so their neighbours' counts and shares take in part of that weight."]}, "run_times": {"this_property": ["Our DFT code, r²SCAN+rVV10 single point with density of states (14 atoms, 48 k-points, 384-point k-mesh for the density of states): 54 s on 16 vCPUs (Intel Xeon)."]}}